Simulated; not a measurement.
{"formula": "La8CoAl2", "space_group": "C2/m", "property": "electric field gradients and quadrupole couplings", "method": {"name": "r²SCAN", "program": "dft", "known_error": "In our tests on 74 crystals, none a known magnet or with a U, 83 quadrupole couplings lay typically 10% from the measured ones, but small ones can be far off, and in four salts with nearly degenerate d orbitals Fe's Mössbauer splittings were mostly 1.6 to 3 times too large."}, "notes": ["The gradients are for atoms at rest. Vzz is the tensor's principal value of largest size. A coupling is the size of eQVzz/h, for the isotope's tabulated quadrupole moment Q (Stone, IAEA, INDC(NDS)-0833, 2021). A site's number counts its element's sites in the structure's order.", "The gradients are those of the magnetic state, whose order, uneven filling of the orbitals or slight distortion can give a site a gradient or an asymmetry that the structure's symmetry forbids. Where it makes a site's atoms differ, the largest is given. An NQR line leaves out the hyperfine field of that order, which would split it.", "The remaining notes are on the crystal's structure and ground state.", "r²SCAN puts the magnetic metals Cr, Fe and Co too low in energy beside many of their compounds, so one that has been made can seem unstable, most of all where that element is among its competing phases."], "caution": "Some of these results are doubtful; see the notes after them.", "structure": {"cell": {"a": 18.861, "b": 5.5, "c": 6.849, "beta": 112.06}, "sites": [["La", "4i", 0.0886, 0, 0.3864], ["La", "4i", 0.149, 0, 0.9231], ["La", "4i", 0.2851, 0, 0.7494], ["La", "4i", 0.4957, 0, 0.2139], ["Co", "2a", 0, 0, 0], ["Al", "4i", 0.327, 0, 0.3144]], "relaxed_in": "r²SCAN", "starting_structure": "a calculated one from the Alexandria database"}, "values": {"sites": {"La1": {"Vzz_1e21_V_per_m2": 6.6, "asymmetry": 0.56, "isotope": "139La", "quadrupole_coupling_size_MHz": 32.9, "highest_NQR_line_MHz": 6.81}, "La2": {"Vzz_1e21_V_per_m2": 9.84, "asymmetry": 0.65, "isotope": "139La", "quadrupole_coupling_size_MHz": 49.0, "highest_NQR_line_MHz": 10.0}, "La3": {"Vzz_1e21_V_per_m2": -5.55, "asymmetry": 0.84, "isotope": "139La", "quadrupole_coupling_size_MHz": 27.7, "highest_NQR_line_MHz": 5.48}, "La4": {"Vzz_1e21_V_per_m2": -9.6, "asymmetry": 0.13, "isotope": "139La", "quadrupole_coupling_size_MHz": 47.8, "highest_NQR_line_MHz": 10.2}, "Co": {"Vzz_1e21_V_per_m2": 9.26, "asymmetry": 0.3, "isotope": "59Co", "quadrupole_coupling_size_MHz": 94.1, "highest_NQR_line_MHz": 20.0}, "Al": {"Vzz_1e21_V_per_m2": -1.14, "asymmetry": 0.79, "Vzz_axis": "along b", "isotope": "27Al", "quadrupole_coupling_size_MHz": 4.06, "highest_NQR_line_MHz": 1.11}}}, "ground_state": {"method": "r²SCAN", "program": "dft", "energy_above_hull_meV_per_atom": 30, "magnetic_order": "antiferromagnetic"}, "notes_on_the_results": {"notes": ["By Löwdin's projections, Al's p orbital along the axis of Vzz holds 0.78 electrons, and the two across it 0.77 each on average. These counts move charge from anions to cations, so they compare only between sites with like neighbours, and to about 0.03 electron. In our tests an imbalance of under 0.2 electron followed the gradient poorly.", "At La1, La2, La3, La4 and Co, a coarser mesh of k-points may change the gradient by up to a quarter, or by 0.04 × 10²¹ V/m² where it is small.", "Where the asymmetry is near 1, Vzz's sign and axis say little.", "The remaining notes are on the crystal's structure and ground state.", "DFT often gives a metal weak moments that the real one lacks, so this one's may not be real."]}, "run_times": {"this_property": ["r²SCAN single point with electric field gradients, 2 runs (22 atoms, spin-polarised): 3.0 min (140 k-points) and 4.8 min (280 k-points) on 16 vCPUs (AMD EPYC).", "r²SCAN single point, 2 runs (22 atoms, 144 k-points, spin-polarised): 3.6 to 7.4 min each on 16 vCPUs (AMD EPYC).", "Together these used 5.0 vCPU-hours."]}}